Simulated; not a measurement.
{"defect": "Zn in place of Al", "place": "0.2 Å into the amorphous InGa₃Zn₂O₈ from interface 1, amorphous InGa₃Zn₂O₈ under amorphous Al₂O₃", "stack": "amorphous Al₂O₃ on amorphous InGa₃Zn₂O₈", "series": ["Zn on the Al site of amorphous Al₂O₃ in a stack of amorphous Al₂O₃ on amorphous InGa₃Zn₂O₈, by its depth at interface 1, amorphous InGa₃Zn₂O₈ under amorphous Al₂O₃"], "model": "The clean cell has 270 atoms and is 11.0 × 11.0 Å in the plane. It repeats 14 Å of amorphous InGa₃Zn₂O₈ and 11 Å of amorphous Al₂O₃, with no vacuum. The periodic stack has 14 Å of amorphous InGa₃Zn₂O₈ and 11 Å of amorphous Al₂O₃, with two abrupt interfaces and no hydrogen. Both glasses were melted and quenched together, with walls to keep their cations from mixing, on the learned potential NEP89, and then annealed on the learned potential PET-MAD, while a restraint kept the layers from polarising along the normal. This one was chosen from 8 that r²SCAN relaxed, by their energies, gaps, built-in fields and odd coordinations. It was quenched as InGaZnO₄, and Ga then replaced half of the In, evenly in depth and on the sites with fewer neighbours. r²SCAN aged it by keeping whichever of 1022 local disturbances lowered it, and relaxed its atoms and its period at a fixed area. The glass rearranged on that replacement, with atoms moving by up to 2.2 Å, so a site may have other neighbours than in the InGaZnO₄ stack. It is one model of many possible local structures.", "method": "Plane-wave PAW DFT in our DFT code, with waves that fade out about a cutoff of 510 eV and end at 561, the one k-point (¼, ¼, ¼) and 0.01 eV of Gaussian smearing. The meta-GGA r²SCAN and the screened hybrid HSE06 each relaxed all the atoms, at a fixed lattice. The learned potential PET-MAD, which knows no charge, relaxed 50 starts near this site and proposed 19 forms. Rough neutral single points, and then the relaxed states' orbitals, suggested which charges could be stable with the Fermi level between about 0.0 and 4.5 eV on HSE06's scale below. No charge past ±4 was tried, nor past ±2 in a cell that differs from the clean one only by an O atom or an added H. r²SCAN relaxed the likeliest forms, and some that were built by rule, with the charge +3, +2, +1, 0 or −1. In each charge that it held, it also relaxed any new form among the lowest two that another learned potential found from those forms and 32 or more distortions. That search had two rounds, whose starts and forms are counted together, repeats included. The second had more and other distortions, and handed up to twice as many forms to r²SCAN. HSE06 relaxed the lowest of them and further starts, with the charge +1, 0 or −1. Each charge's lowest state was then solved again, in every functional, with a free spin and a search for lower electronic states. A charge counts only if it stays at the defect. Its periodic images are removed by this study's own solution of Komsa and Pasquarello's model, with a Gaussian charge and a fitted dipole between layers of calculated permittivity, lined up at the far atoms. As a check, HSE06 relaxed each state again in a cell of twice the area, without that search. A layer's band edges are calculated apart, in the same functional on a k-mesh, and lined up by the potential at its inner atoms. They are the bulk material's, and lack a thin layer's confinement, though a monolayer's are those of the lone sheet. A crystal's have r²SCAN's shift from spin–orbit coupling, which nothing else has, and a glass's lie in the tails of its bands. No energy has vibrations or temperature.", "known_errors": "Against 10 measured levels of dangling bonds at Si and SiC under SiO₂, HSE06 was 0.58 eV off on average (28% of the gap). That failed our check, as it did no better between like cases than predicting no change. On Si its +1/0 levels were on average 0.31 eV too low (28%), and its 0/−1 levels 0.13 eV too high (12%). On SiC those of a C adatom over a second-layer C, which may not be the measured centre, were 2.01 eV too high (62%). Against 46 measured levels of main-group defects in bulk crystals, placed in the middle of such stacks' channels, HSE06 gave a value for 43, and was 0.13 eV off on average (7% of the gap). That missed our marks, but beat predicting no change between like cases. Against 24 measured levels of transition metals placed likewise, HSE06 was 0.18 eV off on average (13% of the gap). That passed our check. Against 9 measured levels in insulators, which are less surely assigned, HSE06 gave a value for 7, and was 0.54 eV off on average (8% of the insulator's calculated gap), mostly too low. That missed our marks, but beat predicting no change between like cases. Against 36 measured valence offsets at insulators, HSE06 was 0.73 eV off on average (36% of their size), mostly too low. That missed our marks, but beat predicting no change between like cases. HSE06's isotropic hyperfine couplings were a median of 22% from 9 measured ones. That missed our marks, but beat predicting no change between like cases. A 4×4 k-mesh moved r²SCAN's formation energies of seven defects by up to 0.03 eV (about 1%) in a stack on Si that is 12 Å wide, and a Si vacancy's by 0.18 eV (about 5%) in one of 11 Å. The search for forms had one round unless the method says two, and it can miss a lower one, above all in a glass. After one round, a harder search put some charge over 0.1 eV lower in r²SCAN in 18 of 70 random defects, by 0.55 eV on average (19% of those formation energies) and up to 1.3. After two, a third round did so in 8 of 50 others, by 0.47 eV on average (23% of those formation energies) and up to 1.0. A state with fewer than two unpaired electrons had our DFT code's light search for lower electronic states, and its standard one lowered none of 180 such states. In 139 defects, VASP's r²SCAN levels on the same structures differed by 0.02 eV on average (0.8% of the first layer's HSE06 gap).", "notes": ["In charge 0 the atoms ended in different forms in HSE06 and r²SCAN, so part of their difference is one of structure.", "In HSE06's charge +1 the stack's own anions have bonded to each other (O204–O229), which takes two holes. A level that makes such a bond may be the stack's own, and the search reaches it beside only some defects.", "A level within about 1 eV of an edge of amorphous InGa₃Zn₂O₈ may be that of a carrier which the glass traps by itself, beside the defect.", "In HSE06 the valence band of amorphous Al₂O₃ reaches into the gap of amorphous InGa₃Zn₂O₈, to 0.26 eV, so a level or a Fermi level under that lies in that band."], "conventions": "Edges, levels and orbitals count from each functional's own valence edge of amorphous InGa₃Zn₂O₈, where that layer comes nearest to the defect. A formation energy has the Fermi level there, and exchanges atoms with hcp Zn and fcc Al. A solid element has its r²SCAN structure, a dense k-mesh, and no spin unless it's Cr, Mn, Fe, Co or Ni. A hybrid's energy for a metal is a doubtful zero, as the program often warned there of an unstable state, and its search lowered Co and Ni by 0.1 to 0.3 eV an atom. Atoms keep their numbers in the clean stack. The near atoms' places count from the defect's centre, with z across the layers. Each is at its periodic image nearest that, so a bond may cross the cell's edge. An IAO charge is an atom's charge in our DFT code's intrinsic atomic orbitals. A distortion includes any shift of whole layers against each other, which so small a cell can exaggerate.", "the_site_in_the_clean_stack_in_HSE06": {"atoms": [{"atom": "Al149", "bonds_angstrom": ["O 1.750", "O 1.772", "O 1.779", "O 1.845", "O 2.184"], "iao_charge": 1.29}]}, "band_edges_eV": {"HSE06": {"amorphous InGa₃Zn₂O₈": {"valence": 0.0, "conduction": 2.86}, "amorphous Al₂O₃": {"valence": 0.26, "conduction": 5.7}}, "HISS": {"amorphous InGa₃Zn₂O₈": {"valence": 0.0, "conduction": 3.81}, "amorphous Al₂O₃": {"valence": 0.2, "conduction": 6.7}}, "TASK": {"amorphous InGa₃Zn₂O₈": {"valence": 0.0, "conduction": 2.71}, "amorphous Al₂O₃": {"valence": 0.15, "conduction": 6.27}}, "r²SCAN": {"amorphous InGa₃Zn₂O₈": {"valence": 0.0, "conduction": 1.71}, "amorphous Al₂O₃": {"valence": 0.19, "conduction": 4.57}}}, "lowest held charges as the Fermi level rises through the gap of amorphous InGa₃Zn₂O₈": {"HSE06": ["+1", "−1"], "HISS": ["+1", "−1"], "TASK": ["−1"], "r²SCAN": ["0", "−1"]}, "charge_transition_levels": [{"charges": "+1/0", "eV": {"HSE06": 1.27, "HISS": 1.92, "TASK": -0.19}, "against amorphous InGa₃Zn₂O₈": {"in the gap": ["HSE06", "HISS"], "under the valence edge": ["TASK"]}, "in_HSE06": {"both_charges_can_be_the_lowest": false, "mass_weighted_distortion_angstrom_root_u": 6.7, "note": "The two charges differ in their bonds, so the distortion and any relaxation energy include that rebonding, which may have a barrier.", "from the edges of amorphous InGa₃Zn₂O₈, eV": {"over_valence": 1.27, "under_conduction": 1.59}, "from the edges of amorphous Al₂O₃, eV": {"over_valence": 1.01, "under_conduction": 4.42}, "eV in a cell of twice the area": 1.27}}, {"charges": "+1/−1", "eV": {"HSE06": 1.04, "HISS": 1.56, "TASK": -0.23}, "against amorphous InGa₃Zn₂O₈": {"in the gap": ["HSE06", "HISS"], "under the valence edge": ["TASK"]}, "in_HSE06": {"both_charges_can_be_the_lowest": true, "mass_weighted_distortion_angstrom_root_u": 10.4, "note": "The two charges differ in their bonds, so the distortion and any relaxation energy include that rebonding, which may have a barrier.", "from the edges of amorphous InGa₃Zn₂O₈, eV": {"over_valence": 1.04, "under_conduction": 1.82}, "from the edges of amorphous Al₂O₃, eV": {"over_valence": 0.78, "under_conduction": 4.66}, "eV in a cell of twice the area": 1.05}}, {"charges": "0/−1", "eV": {"HSE06": 0.8, "HISS": 1.19, "TASK": -0.26, "r²SCAN": 0.18}, "against amorphous InGa₃Zn₂O₈": {"in the gap": ["HSE06", "HISS", "r²SCAN"], "under the valence edge": ["TASK"]}, "in_HSE06": {"both_charges_can_be_the_lowest": false, "mass_weighted_distortion_angstrom_root_u": 6.1, "note": "The two charges differ in their bonds, so the distortion and any relaxation energy include that rebonding, which may have a barrier.", "from the edges of amorphous InGa₃Zn₂O₈, eV": {"over_valence": 0.8, "under_conduction": 2.06}, "from the edges of amorphous Al₂O₃, eV": {"over_valence": 0.54, "under_conduction": 4.9}, "at the fixed atoms of charge 0": {"vertical_level_eV": 2.88, "relaxation_energy_eV": 2.07}, "eV in a cell of twice the area": 0.84}}], "U = E(q+1) + E(q−1) − 2E(q), in eV, by q": {"0": {"HSE06": -0.47, "HISS": -0.74, "TASK": -0.07}}, "charge_states": [{"charge": "+1", "formation_energy_eV": {"HSE06": 5.13, "HISS": 4.91}, "in_HSE06": {"net_spin_moment_mu_B": 0, "atoms": [{"atom": "Zn271", "bonds_angstrom": {"O105": 1.885, "O134": 1.896, "O130": 1.991, "O82": 2.168, "O204": 2.178}, "iao_charge": 1.55}, {"atom": "In40", "bonds_angstrom": {"O105": 2.027, "O90": 2.033, "O78": 2.102, "O103": 2.158}, "bond_angles_degrees": [96.5, 99.5, 100.8, 107.1, 108.6, 137.1], "iao_charge": 1.26, "iao_charge_in_the_clean_stack": 1.28}, {"atom": "O130", "bonds_angstrom": {"Ga8": 1.919, "Zn271": 1.991, "In31": 2.156}, "bond_angles_degrees": [98.8, 99.9, 107.2], "iao_charge": -0.93, "iao_charge_in_the_clean_stack": -0.86}, {"atom": "O82", "bonds_angstrom": {"Al153": 1.811, "Al172": 1.839, "Zn271": 2.168}, "bond_angles_degrees": [97.4, 99.7, 113.8], "iao_charge": -0.97, "iao_charge_in_the_clean_stack": -0.87}, {"atom": "Al171", "bonds_angstrom": {"O134": 1.782, "O228": 1.833, "O205": 1.834, "O210": 1.861, "O229": 2.051}, "iao_charge": 1.27, "iao_charge_in_the_clean_stack": 1.26}, {"atom": "Al172", "bonds_angstrom": {"O61": 1.76, "O240": 1.831, "O82": 1.839, "O221": 1.849, "O204": 1.854}, "iao_charge": 1.28, "iao_charge_in_the_clean_stack": 1.26}, {"atom": "O229", "bonds_angstrom": {"O204": 1.448, "Ga25": 2.009, "Al171": 2.051}, "bond_angles_degrees": [102.7, 108.6, 121.0], "iao_charge": -0.39, "iao_charge_in_the_clean_stack": -0.83}], "new_bonds_angstrom": {"Ga3–O103": 2.23, "Ga8–O130": 1.92, "O82–Zn271": 2.17, "O105–Zn271": 1.89, "O130–Zn271": 1.99, "O134–Zn271": 1.9, "Al150–O236": 2.29, "O204–O229": 1.45, "O204–Zn271": 2.18}, "broken_bonds_angstrom": {"In40–O130": 2.52, "O82–Al171": 2.58, "Al172–O229": 2.62}, "largest_move_of_a_host_atom_angstrom": {"within 5 Å": 1.32, "beyond": 0.21}, "included_correction_for_periodic_images_eV": 0.07, "near_atoms_angstrom": {"Zn271": [0.14, 0.01, 0.28], "O130": [0.26, -0.9, -1.48], "O105": [0.86, 1.57, -0.49], "O134": [-1.57, -0.01, 1.09], "O204": [0.57, -1.97, 1.09], "O82": [1.13, 0.17, 2.21], "Ga8": [0.97, -2.6, -0.93], "In40": [0.98, 1.29, -2.5], "O112": [-2.62, 0.34, -1.5], "O229": [-0.57, -2.3, 1.92], "In31": [-1.73, -1.54, -2.0], "Al171": [-1.28, -0.57, 2.76], "Al169": [0.82, 2.95, 0.54], "Al179": [-3.12, 0.03, 0.16], "Al172": [1.89, -1.5, 2.3], "O117": [-0.75, -3.31, -1.0], "O113": [-0.56, 3.11, 1.6], "Al153": [2.67, 1.12, 2.16], "Ga25": [-1.72, -3.39, 0.68], "O240": [3.44, -0.75, 1.68], "O210": [-1.97, 1.07, 3.33], "O90": [-0.68, 2.08, -3.36], "O78": [1.71, -0.19, -3.8], "O228": [-0.53, -0.7, 4.43], "O205": [-2.86, -1.28, 3.35], "O61": [2.5, -3.15, 2.46], "O221": [1.75, -1.53, 4.14], "O103": [2.45, 2.79, -2.98]}}, "change of HSE06's formation energy in a cell of twice the area, eV": 0.0}, {"charge": "0", "formation_energy_eV": {"HSE06": 6.4, "HISS": 6.83, "r²SCAN": 6.14}, "in_HSE06": {"net_spin_moment_mu_B": 1, "atoms": [{"atom": "Zn271", "bonds_angstrom": {"O105": 1.874, "O134": 1.878, "O204": 1.948, "O130": 2.008}, "bond_angles_degrees": [85.2, 90.8, 109.5, 117.5, 119.5, 130.1], "iao_charge": 1.55}, {"atom": "O229", "bonds_angstrom": {"Al171": 1.939, "Ga25": 1.991, "Al172": 2.275}, "bond_angles_degrees": [91.3, 121.7, 138.1], "iao_charge": -0.59, "iao_charge_in_the_clean_stack": -0.83}, {"atom": "O204", "bonds_angstrom": {"Al172": 1.778, "Ga8": 1.853, "Zn271": 1.948}, "bond_angles_degrees": [98.9, 120.8, 140.2], "iao_charge": -0.76, "iao_charge_in_the_clean_stack": -0.87}], "new_bonds_angstrom": {"Ga3–O103": 2.21, "Ga8–O130": 2.1, "O82–Al176": 2.06, "O105–Zn271": 1.87, "O130–Zn271": 2.01, "O134–Zn271": 1.88, "O204–Zn271": 1.95}, "largest_move_of_a_host_atom_angstrom": {"within 5 Å": 0.5, "beyond": 0.2}, "hirshfeld_spins": {"O229": 0.52, "O204": 0.41}, "hyperfine_couplings_MHz": [{"atom": "O229", "isotope": "O-17", "isotropic": -76.7, "principal_values": [-257.1, 12.2, 14.7]}, {"atom": "O204", "isotope": "O-17", "isotropic": -68.8, "principal_values": [-214.3, 3.6, 4.4]}, {"atom": "Ga8", "isotope": "Ga-69", "isotropic": -36.3, "principal_values": [-38.3, -37.2, -33.4]}, {"atom": "Al171", "isotope": "Al-27", "isotropic": -13.9, "principal_values": [-15.0, -14.6, -12.1]}], "localised_orbitals": [{"eV": 2.32, "spin": "down", "filling": 0.0, "share_on_the_near_atoms": 0.91, "largest_shares": {"O229": 0.48, "O204": 0.38}}], "included_correction_for_periodic_images_eV": 0.0, "near_atoms_angstrom": {"Zn271": [0.0, 0.0, 0.0], "O105": [0.91, 1.54, -0.55], "O134": [-1.53, 0.17, 1.08], "O204": [1.07, -1.51, 0.61], "O130": [0.21, -0.81, -1.83], "O82": [0.98, 0.15, 2.54], "Ga8": [1.05, -2.52, -0.94], "Al171": [-1.07, -0.48, 2.75], "O229": [-0.46, -2.18, 2.04], "In40": [0.99, 1.26, -2.57], "Al169": [0.84, 2.91, 0.48], "O112": [-2.65, 0.36, -1.5], "In31": [-1.77, -1.52, -2.05], "Al179": [-3.15, 0.01, 0.17], "Al172": [1.71, -1.55, 2.27], "O117": [-0.71, -3.13, -0.94], "O113": [-0.57, 3.1, 1.49], "Ga25": [-1.57, -3.24, 0.78]}}, "change of HSE06's formation energy in a cell of twice the area, eV": 0.0, "higher_forms_without_the_electronic_search": {"HSE06": [{"eV_higher": 0.06, "net_spin_moment_mu_B": 1, "new_bonds_angstrom": {"O82–Al176": 2.16, "O82–Zn271": 2.24, "O105–Zn271": 1.87, "O134–Zn271": 1.89, "O204–Zn271": 1.89}}], "r²SCAN": [{"eV_higher": 0.14, "net_spin_moment_mu_B": 1, "new_bonds_angstrom": {"Ga3–O103": 2.23, "O82–Al176": 2.07, "O105–Zn271": 1.87, "O130–Zn271": 2.02, "O134–Zn271": 1.87, "O204–Zn271": 1.94}}, {"eV_higher": 0.17, "net_spin_moment_mu_B": 1, "new_bonds_angstrom": {"Ga3–O103": 2.28, "Ga8–O130": 2.03, "O82–Al176": 2.09, "O105–Zn271": 1.89, "O130–Zn271": 2.1, "O134–Zn271": 1.89, "O204–Zn271": 1.91}, "broken_bonds_angstrom": {"In31–O117": 2.55, "In40–O130": 2.99}}]}}, {"charge": "−1", "formation_energy_eV": {"HSE06": 7.21, "HISS": 8.02, "r²SCAN": 6.31}, "in_HSE06": {"net_spin_moment_mu_B": 0, "atoms": [{"atom": "Zn271", "bonds_angstrom": {"O105": 1.875, "O134": 1.886, "O204": 1.9, "O130": 2.212}, "bond_angles_degrees": [84.2, 88.2, 112.5, 115.5, 123.5, 124.5], "iao_charge": 1.55}], "new_bonds_angstrom": {"Ga30–O130": 2.22, "O82–Al176": 2.04, "O105–Zn271": 1.88, "O130–Zn271": 2.21, "O134–Zn271": 1.89, "O204–Zn271": 1.9}, "largest_move_of_a_host_atom_angstrom": {"within 5 Å": 0.53, "beyond": 0.13}, "included_correction_for_periodic_images_eV": 0.05, "near_atoms_angstrom": {"Zn271": [0.09, -0.07, 0.02], "O134": [-1.49, -0.03, 1.04], "O105": [0.69, 1.59, -0.61], "O204": [1.52, -1.27, 0.36], "O130": [0.24, -0.83, -2.05], "O82": [1.0, 0.14, 2.5], "Ga8": [1.18, -2.47, -0.93], "Al171": [-1.06, -0.56, 2.73], "In40": [0.92, 1.29, -2.6], "Al169": [0.81, 2.9, 0.49], "O112": [-2.63, 0.33, -1.51], "In31": [-1.76, -1.55, -2.0], "Al172": [1.57, -1.62, 2.13], "Al179": [-3.1, -0.03, 0.17], "O229": [-0.35, -2.2, 2.18], "O117": [-0.6, -3.02, -0.83], "O113": [-0.55, 3.12, 1.57]}}, "change of HSE06's formation energy in a cell of twice the area, eV": 0.03}], "to_add_to_HSE06's_formation_energies_eV": {"with Al from amorphous Al₂O₃ that is in equilibrium with the element O": -7.49}, "charges_tried_and_not_held": {"r²SCAN": {"+3": "a hole lay in the stack's own filled states, wholly or in part", "+2": "a hole lay in the stack's own filled states, wholly or in part"}}, "agreement_of_the_functionals": {"formation_energies_of_one_sign": "3 of 3"}, "run_times": ["r²SCAN relaxation in our DFT code, 16 runs (270 atoms): 85 to 1,073 s each on 16 vCPUs (AMD EPYC, Intel Xeon).", "search of the defect's forms with the learned potential PET-MAD, 2 runs (270 atoms): 271 to 275 s each on 16 vCPUs (AMD EPYC, Intel Xeon).", "r²SCAN single point with a search for lower states in our DFT code, 3 runs (270 atoms): 137 to 284 s each on 16 vCPUs (AMD EPYC).", "r²SCAN rough single points on the proposed forms in our DFT code, 6 runs (270 atoms): 32 to 181 s each on 16 vCPUs (AMD EPYC).", "relaxations with a learned potential, and not DFT, 4 runs (270 atoms): 8 to 20 s each on one shared H100.", "HSE06 relaxation in our DFT code, 2 runs (270 to 540 atoms): 25 to 29 s each on one H200.", "HSE06 single point with a search for lower states in our DFT code (270 atoms): 588 s on 32 vCPUs (AMD EPYC).", "HSE06 relaxation in our DFT code, 2 runs (270 atoms): 663 to 2,981 s each on 32 vCPUs (AMD EPYC, AMD EPYC 9755).", "HSE06 relaxation in our DFT code, 2 runs (270 atoms): 489 to 5,071 s each on 16 vCPUs (Intel Xeon, Intel Xeon 6975P-C).", "HSE06 single point with a search for lower states in our DFT code, 4 runs (270 atoms): 37 to 46 s each on one H100.", "HISS single point with a search for lower states in our DFT code, 3 runs (270 atoms): 56 to 66 s each on one H100.", "HISS single point with a search for lower states in our DFT code (270 atoms): 559 s on 32 vCPUs (AMD EPYC).", "TASK single point with a search for lower states in our DFT code, 3 runs (270 atoms): 13 to 15 s each on one H100.", "TASK single point with a search for lower states in our DFT code (270 atoms): 145 s on 16 vCPUs (AMD EPYC).", "r²SCAN relaxation in our DFT code (270 atoms): 15 s on one H100.", "HSE06 relaxation in our DFT code, 3 runs (540 atoms): 43 to 128 s each on one H100."]}